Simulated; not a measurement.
{"material": "amorphous Sc₀.₇Al₀.₃O₁.₅ on SiGe₃", "family": "amorphous insulators on silicon, germanium and other cubic channels", "design": {"channel": "SiGe3", "host": "Sc", "guest": "Al", "share": 0.3, "nitrogen": 0}, "what": "one periodic stack of amorphous Sc₀.₇Al₀.₃O₁.₅ and SiGe₃(001), with two interfaces", "formula": "Al16Sc38Ge64O97Si24", "method": "A stack is periodic, with two abrupt interfaces on SiGe₃(001), and has no native oxide, interlayer, hydrogen or fixed charge. The insulator has just enough extra anions to take the electrons of the faces' cut bonds. The channel is an unstrained, ordered cell of eight atoms, and not a random alloy. The insulator was melted and quenched between the faces by the learned potential PET-MAD, with every mass set to 25 u, under restraints that keep the channel whole, its back bonds free of anions, the anions apart and the film unpolarised. Then r²SCAN relaxed it for up to about eight steps at one k-point, with the channel's inner planes held, and lined up the two sides by the potentials at their atoms. The insulator's edges are medians over 6 cells of the glass alone, which PET-MAD quenched and r²SCAN relaxed. They are from PBE0 with 1/ε∞ of exact exchange, in one snapshot of PET-MAD's zero-point and 300 K vibrations. The channel's edges are HSE06's at r²SCAN's lattice, with the valence edge raised as spin–orbit coupling raises r²SCAN's. The code is our DFT code, but for the channel's lattice and spin–orbit shift and the glass's ε∞, which are VASP's.", "check_against_measurements": {"summary": "This method failed its check, against internal photoemission from one group on 12 channels and photoemission from seven groups on silicon. Between channels, a change in the insulator's conduction edge over the channel's valence edge was 0.68 eV off (root mean square), where 0.5 was allowed and predicting no change gives 0.70. A change of insulator was 0.69 eV off for electrons, against 0.64, and 0.87 for holes, against 0.92. Without silica, both were about twice as far off as predicting no change. Against internal photoemission, the conduction edges of insulators other than silica lay 0.5 eV too low on silicon, on average, and 0.5 eV too high on germanium. Barriers for holes were 0.7 eV too high on average, and Al₂O₃'s and HfO₂'s on silicon 0.9 to 2.3 eV too high. Nine of the alloy channels weren't compared, SiGe among them. The channel's gap, which the barrier for electrons subtracts, is unchecked, as are the density, the permittivity and the bonds.", "properties": {}}, "caveats": ["The potential feels no long-range field, and it sets where the ions near the interface end up, and so the interface's dipole. Melting eight pairs again in r²SCAN moved their mean barriers by up to 0.7 eV, and the standard errors leave that out.", "A stack has a gap if r²SCAN gives it over 0.3 eV at its one k-point. The others are averaged in, and the mean is unsound if they are the majority.", "By our own rule, a cell is partly crystallised if its cations' strongest Bragg peak is over half a perfect crystal's. Glassy ones have 0.15 to 0.4 of it, and some lie between.", "The hybrid's gaps of these glasses can miss those of real films by about 2 eV either way. Silica's is 9.9 eV against a measured 8.9 (Afanas'ev and Stesmans, 2000)."], "this_stack": {"electron_barrier_ev": 2.687, "hole_barrier_ev": 2.793, "r2scan_gap_at_one_k_point_ev": 1.179}, "mean_of_all_stacks": {"electron_barrier_ev": 2.578, "hole_barrier_ev": 2.902, "percent_with_a_gap": 90.0}, "partly_crystallised": false, "strongest_bragg_peak_of_the_cations": 0.196, "mean_atom_of_the_channel_faces": {"bonds_to_insulator_anions": 2.062, "bonds_to_insulator_cations": 0.125, "bonds_along_the_face": 0.0, "share_with_under_four_bonds": 0.0}, "largest_force_left_ev_angstrom": 0.125, "quench_ps": 13.8, "structure_from_learned_potential": {"lattice_angstrom": [[11.229, 0.0, 0.0], [0.0, 11.229, 0.0], [0.0, 0.0, 31.582]], "sites_fractional": [["Ge", 0.0028, 0.9862, 0.4471], ["Ge", 0.2696, 0.272, 0.4383], ["Ge", 0.0361, 0.5304, 0.4463], ["Ge", 0.2587, 0.7362, 0.4462], ["Ge", 0.5339, 0.016, 0.4444], ["Ge", 0.7248, 0.2499, 0.4443], ["Ge", 0.4903, 0.4755, 0.4381], ["Ge", 0.7848, 0.7712, 0.4431], ["Ge", 0.3797, 0.1189, 0.4006], ["Ge", 0.3806, 0.6232, 0.3975], ["Ge", 0.879, 0.1303, 0.4053], ["Ge", 0.8847, 0.6226, 0.3998], ["Si", 0.1329, 0.3876, 0.3982], ["Si", 0.1409, 0.8782, 0.402], ["Si", 0.6286, 0.374, 0.3935], ["Si", 0.6421, 0.8817, 0.3989], ["Si", 0.2535, 0.9997, 0.3565], ["Si", 0.2527, 0.5046, 0.3541], ["Si", 0.7588, 0.0071, 0.3565], ["Si", 0.7541, 0.5028, 0.3556], ["Ge", 0.0027, 0.2556, 0.3584], ["Ge", 0.0085, 0.7562, 0.357], ["Ge", 0.4995, 0.2478, 0.3544], ["Ge", 0.5083, 0.7564, 0.357], ["Ge", 0.1264, 0.1236, 0.3111], ["Ge", 0.3736, 0.3764, 0.3111], ["Ge", 0.1264, 0.6236, 0.3111], ["Ge", 0.3736, 0.8764, 0.3111], ["Ge", 0.6264, 0.1236, 0.3111], ["Ge", 0.8736, 0.3764, 0.3111], ["Ge", 0.6264, 0.6236, 0.3111], ["Ge", 0.8736, 0.8764, 0.3111], ["Ge", 0.0014, 0.9986, 0.2657], ["Ge", 0.2486, 0.2514, 0.2657], ["Ge", 0.0014, 0.4986, 0.2657], ["Ge", 0.2486, 0.7514, 0.2657], ["Ge", 0.5014, 0.9986, 0.2657], ["Ge", 0.7486, 0.2514, 0.2657], ["Ge", 0.5014, 0.4986, 0.2657], ["Ge", 0.7486, 0.7514, 0.2657], ["Ge", 0.3736, 0.1236, 0.2212], ["Ge", 0.3736, 0.6236, 0.2212], ["Ge", 0.8736, 0.1236, 0.2212], ["Ge", 0.8736, 0.6236, 0.2212], ["Si", 0.1264, 0.3764, 0.2212], ["Si", 0.1264, 0.8764, 0.2212], ["Si", 0.6264, 0.3764, 0.2212], ["Si", 0.6264, 0.8764, 0.2212], ["Si", 0.2486, 0.9986, 0.1778], ["Si", 0.2486, 0.4986, 0.1778], ["Si", 0.7486, 0.9986, 0.1778], ["Si", 0.7486, 0.4986, 0.1778], ["Ge", 0.0014, 0.2514, 0.1778], ["Ge", 0.0014, 0.7514, 0.1778], ["Ge", 0.5014, 0.2514, 0.1778], ["Ge", 0.5014, 0.7514, 0.1778], ["Ge", 0.1264, 0.1236, 0.1333], ["Ge", 0.3736, 0.3764, 0.1333], ["Ge", 0.1264, 0.6236, 0.1333], ["Ge", 0.3736, 0.8764, 0.1333], ["Ge", 0.6264, 0.1236, 0.1333], ["Ge", 0.8736, 0.3764, 0.1333], ["Ge", 0.6264, 0.6236, 0.1333], ["Ge", 0.8736, 0.8764, 0.1333], ["Ge", 0.0002, 0.0035, 0.0865], ["Ge", 0.2457, 0.255, 0.0835], ["Ge", 0.9932, 0.5029, 0.0888], ["Ge", 0.2569, 0.7474, 0.0892], ["Ge", 0.4934, 0.0056, 0.0864], ["Ge", 0.753, 0.2489, 0.0853], ["Ge", 0.5052, 0.4935, 0.0851], ["Ge", 0.7436, 0.7534, 0.088], ["Ge", 0.3744, 0.1305, 0.0356], ["Ge", 0.3771, 0.623, 0.0412], ["Ge", 0.8745, 0.118, 0.0361], ["Ge", 0.8608, 0.6216, 0.0439], ["Si", 0.1127, 0.3871, 0.0421], ["Si", 0.1364, 0.8789, 0.0493], ["Si", 0.6453, 0.3849, 0.0405], ["Si", 0.6188, 0.8768, 0.0447], ["Si", 0.2654, 0.9706, 0.9999], ["Si", 0.2168, 0.5328, 0.0033], ["Si", 0.7292, 0.9937, 0.9982], ["Si", 0.7665, 0.5128, 0.986], ["Ge", 0.9736, 0.2841, 0.9913], ["Ge", 0.0163, 0.7419, 0.0103], ["Ge", 0.5518, 0.2286, 0.9956], ["Ge", 0.4885, 0.7723, 0.9928], ["Sc", 0.0937, 0.6775, 0.7588], ["Al", 0.7889, 0.4833, 0.855], ["O", 0.4164, 0.4987, 0.7825], ["O", 0.0135, 0.4779, 0.7386], ["O", 0.23, 0.8955, 0.8774], ["O", 0.6723, 0.4651, 0.6443], ["O", 0.3605, 0.8845, 0.7087], ["Sc", 0.7375, 0.6063, 0.6705], ["O", 0.9502, 0.6379, 0.7973], ["O", 0.9033, 0.3401, 0.657], ["Sc", 0.7766, 0.3512, 0.6084], ["Sc", 0.1382, 0.6493, 0.5424], ["Sc", 0.4536, 0.3294, 0.8022], ["O", 0.8187, 0.9585, 0.5405], ["Sc", 0.4029, 0.821, 0.8822], ["O", 0.1619, 0.8419, 0.7741], ["Sc", 0.5097, 0.5425, 0.6364], ["Sc", 0.3427, 0.875, 0.5451], ["Sc", 0.0459, 0.2408, 0.6136], ["O", 0.7846, 0.4523, 0.8024], ["O", 0.1317, 0.3478, 0.6597], ["O", 0.8319, 0.3742, 0.9776], ["O", 0.7797, 0.5553, 0.7291], ["Sc", 0.1726, 0.3923, 0.7793], ["Sc", 0.6557, 0.8759, 0.5282], ["O", 0.7103, 0.1009, 0.8819], ["O", 0.61, 0.7211, 0.6417], ["Sc", 0.1648, 0.2984, 0.8687], ["O", 0.0327, 0.7311, 0.8846], ["O", 0.8547, 0.2228, 0.7519], ["O", 0.5314, 0.776, 0.9344], ["O", 0.1268, 0.6564, 0.6109], ["O", 0.1308, 0.6437, 0.9867], ["Sc", 0.6596, 0.2028, 0.7557], ["O", 0.7354, 0.7225, 0.4946], ["O", 0.1813, 0.4815, 0.8812], ["Al", 0.3156, 0.8562, 0.761], ["O", 0.1698, 0.6358, 0.7019], ["Sc", 0.2361, 0.7393, 0.6529], ["O", 0.1414, 0.6411, 0.4679], ["Sc", 0.3502, 0.9962, 0.6588], ["Sc", 0.5118, 0.7741, 0.7023], ["O", 0.6363, 0.0954, 0.9801], ["Sc", 0.3524, 0.5527, 0.7232], ["O", 0.0098, 0.3093, 0.9357], ["O", 0.5063, 0.5086, 0.5733], ["Sc", 0.4909, 0.1335, 0.5667], ["O", 0.1033, 0.2323, 0.7451], ["O", 0.1665, 0.8218, 0.544], ["O", 0.2734, 0.4696, 0.9632], ["Sc", 0.5071, 0.0322, 0.8231], ["O", 0.283, 0.3196, 0.8216], ["O", 0.0711, 0.052, 0.5818], ["Sc", 0.1505, 0.8022, 0.9252], ["Sc", 0.7769, 0.1031, 0.5771], ["O", 0.3831, 0.6507, 0.666], ["Sc", 0.4402, 0.2548, 0.6722], ["Sc", 0.18, 0.1339, 0.5344], ["O", 0.1913, 0.2166, 0.4803], ["Sc", 0.5671, 0.6059, 0.9092], ["O", 0.0557, 0.0168, 0.4984], ["O", 0.6556, 0.2369, 0.5714], ["O", 0.3693, 0.8788, 0.9837], ["O", 0.5999, 0.366, 0.761], ["Al", 0.9882, 0.208, 0.7831], ["Al", 0.9777, 0.7092, 0.6122], ["O", 0.1941, 0.9942, 0.9558], ["O", 0.4008, 0.3989, 0.6382], ["O", 0.4523, 0.0094, 0.8897], ["O", 0.5907, 0.1824, 0.6967], ["O", 0.1854, 0.2776, 0.5739], ["O", 0.0188, 0.1099, 0.661], ["O", 0.2877, 0.3799, 0.7253], ["O", 0.2973, 0.1556, 0.6871], ["O", 0.4439, 0.1368, 0.6254], ["Sc", 0.6462, 0.9451, 0.9065], ["O", 0.1773, 0.1163, 0.86], ["Sc", 0.0652, 0.5853, 0.8489], ["O", 0.5827, 0.8724, 0.8481], ["O", 0.7206, 0.6194, 0.8738], ["O", 0.7536, 0.9084, 0.958], ["O", 0.8195, 0.8656, 0.7929], ["O", 0.3525, 0.9516, 0.8037], ["Al", 0.2913, 0.539, 0.9139], ["O", 0.4427, 0.2921, 0.543], ["O", 0.9847, 0.0653, 0.8103], ["O", 0.5349, 0.2875, 0.8605], ["Al", 0.1949, 0.2646, 0.702], ["O", 0.1853, 0.9153, 0.6535], ["O", 0.3802, 0.3738, 0.4563], ["O", 0.9742, 0.5079, 0.4964], ["O", 0.689, 0.0513, 0.7948], ["O", 0.642, 0.5525, 0.9637], ["O", 0.1779, 0.5704, 0.796], ["O", 0.7984, 0.862, 0.8773], ["O", 0.6078, 0.9768, 0.5795], ["Al", 0.728, 0.9382, 0.756], ["O", 0.3793, 0.8614, 0.6103], ["O", 0.762, 0.1209, 0.6397], ["Sc", 0.8298, 0.004, 0.8346], ["Al", 0.6521, 0.0535, 0.6723], ["Sc", 0.2859, 0.0701, 0.9055], ["Al", 0.8863, 0.519, 0.7684], ["Sc", 0.836, 0.5834, 0.5246], ["O", 0.9872, 0.8099, 0.96], ["O", 0.456, 0.6723, 0.8554], ["Sc", 0.7072, 0.7568, 0.826], ["O", 0.4932, 0.1663, 0.7829], ["O", 0.8639, 0.5675, 0.9489], ["O", 0.526, 0.7699, 0.557], ["O", 0.7561, 0.472, 0.5611], ["O", 0.3907, 0.7168, 0.7611], ["Sc", 0.3324, 0.3904, 0.5769], ["O", 0.5555, 0.2703, 0.9391], ["Sc", 0.0242, 0.4809, 0.6767], ["O", 0.5431, 0.5234, 0.4882], ["O", 0.5495, 0.5744, 0.7101], ["O", 0.4369, 0.4801, 0.9043], ["O", 0.5225, 0.943, 0.4935], ["Al", 0.462, 0.6347, 0.8023], ["Sc", 0.9921, 0.9086, 0.5468], ["Sc", 0.1628, 0.9754, 0.8234], ["O", 0.9072, 0.8618, 0.4609], ["O", 0.7615, 0.3645, 0.8928], ["O", 0.9652, 0.8646, 0.6155], ["O", 0.5508, 0.937, 0.6615], ["O", 0.8971, 0.2382, 0.5793], ["O", 0.3352, 0.0483, 0.5428], ["O", 0.628, 0.1336, 0.4627], ["Al", 0.6587, 0.2453, 0.8935], ["O", 0.0421, 0.3204, 0.8188], ["O", 0.9341, 0.4942, 0.8756], ["Al", 0.0597, 0.9808, 0.6327], ["O", 0.3084, 0.2481, 0.9107], ["Al", 0.4402, 0.3244, 0.9049], ["O", 0.6171, 0.6296, 0.793], ["Al", 0.6401, 0.5163, 0.7543], ["Sc", 0.448, 0.6212, 0.53], ["Sc", 0.8776, 0.7366, 0.9163], ["O", 0.763, 0.0257, 0.7121], ["Al", 0.8972, 0.4182, 0.9236], ["O", 0.6187, 0.8382, 0.7438], ["Al", 0.5421, 0.8488, 0.6114], ["Sc", 0.8773, 0.1763, 0.6895], ["O", 0.2909, 0.6963, 0.9165], ["O", 0.3482, 0.7528, 0.4924], ["Sc", 0.6049, 0.3834, 0.5338], ["O", 0.9077, 0.6152, 0.6488], ["O", 0.9483, 0.6939, 0.5565], ["O", 0.2855, 0.5511, 0.5473], ["O", 0.7282, 0.3441, 0.4874]]}, "structure_after_r2scan": {"lattice_angstrom": [[11.229, 0.0, 0.0], [0.0, 11.229, 0.0], [0.0, 0.0, 31.582]], "sites_fractional": [["Ge", 0.9924, 0.9746, 0.4461], ["Ge", 0.2668, 0.2656, 0.4385], ["Ge", 0.0281, 0.5173, 0.4449], ["Ge", 0.2448, 0.7274, 0.4453], ["Ge", 0.5409, 0.0306, 0.448], ["Ge", 0.7295, 0.2625, 0.4435], ["Ge", 0.4837, 0.4707, 0.4371], ["Ge", 0.7801, 0.7618, 0.4456], ["Ge", 0.3803, 0.1155, 0.4018], ["Ge", 0.3761, 0.622, 0.3977], ["Ge", 0.8758, 0.1276, 0.4064], ["Ge", 0.8784, 0.6181, 0.4001], ["Si", 0.1319, 0.3805, 0.3979], ["Si", 0.1356, 0.8746, 0.402], ["Si", 0.6262, 0.375, 0.3926], ["Si", 0.642, 0.8845, 0.4031], ["Si", 0.2523, 0.9976, 0.3567], ["Si", 0.2504, 0.5016, 0.3538], ["Si", 0.7558, 0.0053, 0.357], ["Si", 0.7512, 0.5016, 0.3543], ["Ge", 0.0006, 0.2518, 0.3578], ["Ge", 0.005, 0.7521, 0.3569], ["Ge", 0.498, 0.2453, 0.3543], ["Ge", 0.5079, 0.7578, 0.3581], ["Ge", 0.1264, 0.1236, 0.3111], ["Ge", 0.3736, 0.3764, 0.3111], ["Ge", 0.1264, 0.6236, 0.3111], ["Ge", 0.3736, 0.8764, 0.3111], ["Ge", 0.6264, 0.1236, 0.3111], ["Ge", 0.8736, 0.3764, 0.3111], ["Ge", 0.6264, 0.6236, 0.3111], ["Ge", 0.8736, 0.8764, 0.3111], ["Ge", 0.0014, 0.9986, 0.2657], ["Ge", 0.2486, 0.2514, 0.2657], ["Ge", 0.0014, 0.4986, 0.2657], ["Ge", 0.2486, 0.7514, 0.2657], ["Ge", 0.5014, 0.9986, 0.2657], ["Ge", 0.7486, 0.2514, 0.2657], ["Ge", 0.5014, 0.4986, 0.2657], ["Ge", 0.7486, 0.7514, 0.2657], ["Ge", 0.3736, 0.1236, 0.2212], ["Ge", 0.3736, 0.6236, 0.2212], ["Ge", 0.8736, 0.1236, 0.2212], ["Ge", 0.8736, 0.6236, 0.2212], ["Si", 0.1264, 0.3764, 0.2212], ["Si", 0.1264, 0.8764, 0.2212], ["Si", 0.6264, 0.3764, 0.2212], ["Si", 0.6264, 0.8764, 0.2212], ["Si", 0.2486, 0.9986, 0.1778], ["Si", 0.2486, 0.4986, 0.1778], ["Si", 0.7486, 0.9986, 0.1778], ["Si", 0.7486, 0.4986, 0.1778], ["Ge", 0.0014, 0.2514, 0.1778], ["Ge", 0.0014, 0.7514, 0.1778], ["Ge", 0.5014, 0.2514, 0.1778], ["Ge", 0.5014, 0.7514, 0.1778], ["Ge", 0.1264, 0.1236, 0.1333], ["Ge", 0.3736, 0.3764, 0.1333], ["Ge", 0.1264, 0.6236, 0.1333], ["Ge", 0.3736, 0.8764, 0.1333], ["Ge", 0.6264, 0.1236, 0.1333], ["Ge", 0.8736, 0.3764, 0.1333], ["Ge", 0.6264, 0.6236, 0.1333], ["Ge", 0.8736, 0.8764, 0.1333], ["Ge", 0.0012, 0.0021, 0.0875], ["Ge", 0.2443, 0.2541, 0.0849], ["Ge", 0.9911, 0.5043, 0.0894], ["Ge", 0.2555, 0.7468, 0.0885], ["Ge", 0.4921, 0.0043, 0.0863], ["Ge", 0.7524, 0.2475, 0.0856], ["Ge", 0.5018, 0.4961, 0.0861], ["Ge", 0.7443, 0.752, 0.0889], ["Ge", 0.3653, 0.1271, 0.036], ["Ge", 0.3728, 0.6186, 0.0399], ["Ge", 0.8744, 0.1128, 0.0373], ["Ge", 0.855, 0.6183, 0.044], ["Si", 0.1097, 0.3841, 0.0444], ["Si", 0.1288, 0.8738, 0.0482], ["Si", 0.6372, 0.3837, 0.0422], ["Si", 0.6187, 0.8727, 0.0458], ["Si", 0.2615, 0.9634, 0.0006], ["Si", 0.2082, 0.5276, 0.0039], ["Si", 0.7225, 0.9967, 0.0004], ["Si", 0.755, 0.4987, 0.9903], ["Ge", 0.9706, 0.279, 0.9953], ["Ge", 0.0044, 0.7383, 0.0091], ["Ge", 0.5391, 0.231, 0.9991], ["Ge", 0.4863, 0.7686, 0.9946], ["Sc", 0.062, 0.6591, 0.7585], ["Al", 0.7767, 0.4568, 0.8574], ["O", 0.4004, 0.4772, 0.7796], ["O", 0.9849, 0.4546, 0.7388], ["O", 0.216, 0.8789, 0.8783], ["O", 0.6306, 0.4329, 0.6443], ["O", 0.3332, 0.8641, 0.7091], ["Sc", 0.6991, 0.5747, 0.6709], ["O", 0.921, 0.6117, 0.7987], ["O", 0.8488, 0.3133, 0.6629], ["Sc", 0.7364, 0.3138, 0.6106], ["Sc", 0.0957, 0.6094, 0.5391], ["Sc", 0.4388, 0.3121, 0.8041], ["O", 0.7958, 0.936, 0.5392], ["Sc", 0.387, 0.7996, 0.8822], ["O", 0.1373, 0.8188, 0.7762], ["Sc", 0.4746, 0.5156, 0.6329], ["Sc", 0.2992, 0.8408, 0.5479], ["Sc", 0.0238, 0.2016, 0.6106], ["O", 0.7761, 0.4125, 0.8065], ["O", 0.084, 0.3138, 0.6589], ["O", 0.8254, 0.3606, 0.9829], ["O", 0.7501, 0.5241, 0.7302], ["Sc", 0.1464, 0.3686, 0.7764], ["Sc", 0.6363, 0.8507, 0.5286], ["O", 0.6896, 0.0799, 0.8796], ["O", 0.5788, 0.691, 0.6399], ["Sc", 0.1561, 0.28, 0.8666], ["O", 0.0304, 0.7071, 0.882], ["O", 0.8309, 0.1858, 0.7529], ["O", 0.5237, 0.7617, 0.9359], ["O", 0.0945, 0.625, 0.61], ["O", 0.123, 0.64, 0.9888], ["Sc", 0.6306, 0.175, 0.7554], ["O", 0.7233, 0.7034, 0.4944], ["O", 0.1739, 0.4655, 0.8797], ["Al", 0.2894, 0.8317, 0.7609], ["O", 0.151, 0.6282, 0.7052], ["Sc", 0.2042, 0.7099, 0.6508], ["O", 0.1291, 0.6306, 0.4657], ["Sc", 0.3209, 0.9675, 0.6574], ["Sc", 0.4837, 0.7507, 0.701], ["O", 0.6351, 0.1079, 0.9902], ["Sc", 0.316, 0.5369, 0.7231], ["O", 0.002, 0.2986, 0.9397], ["O", 0.4748, 0.4788, 0.5695], ["Sc", 0.4692, 0.0968, 0.5605], ["O", 0.0795, 0.2067, 0.7445], ["O", 0.1273, 0.7866, 0.5412], ["O", 0.2525, 0.4595, 0.9629], ["Sc", 0.4902, 0.0003, 0.8223], ["O", 0.2647, 0.3039, 0.8186], ["O", 0.0501, 0.0234, 0.5803], ["Sc", 0.1361, 0.7857, 0.9254], ["Sc", 0.7505, 0.0736, 0.5773], ["O", 0.3523, 0.6212, 0.6652], ["Sc", 0.4093, 0.2254, 0.6651], ["Sc", 0.1638, 0.1131, 0.5315], ["O", 0.1903, 0.2094, 0.4811], ["Sc", 0.5572, 0.5891, 0.9118], ["O", 0.0407, 0.0082, 0.4978], ["O", 0.6314, 0.2039, 0.5656], ["O", 0.3739, 0.88, 0.9866], ["O", 0.5808, 0.3413, 0.7615], ["Al", 0.9663, 0.1833, 0.7833], ["Al", 0.9432, 0.6724, 0.6098], ["O", 0.1901, 0.9786, 0.956], ["O", 0.3657, 0.3713, 0.6332], ["O", 0.44, 0.986, 0.888], ["O", 0.5454, 0.1512, 0.6988], ["O", 0.1615, 0.2502, 0.573], ["O", 0.9785, 0.0719, 0.658], ["O", 0.2514, 0.3634, 0.7217], ["O", 0.2632, 0.1342, 0.6812], ["O", 0.4264, 0.1004, 0.6222], ["Sc", 0.6375, 0.9183, 0.9048], ["O", 0.1674, 0.0987, 0.8589], ["Sc", 0.0525, 0.5591, 0.8471], ["O", 0.5685, 0.8395, 0.8474], ["O", 0.7074, 0.5956, 0.8744], ["O", 0.7369, 0.9216, 0.9577], ["O", 0.8007, 0.8425, 0.7894], ["O", 0.3312, 0.9266, 0.8034], ["Al", 0.2789, 0.5267, 0.9138], ["O", 0.4185, 0.2591, 0.5409], ["O", 0.9672, 0.0424, 0.8119], ["O", 0.5248, 0.2825, 0.8627], ["Al", 0.1644, 0.2428, 0.6997], ["O", 0.1554, 0.887, 0.6517], ["O", 0.3751, 0.3698, 0.4573], ["O", 0.9762, 0.4901, 0.4968], ["O", 0.6631, 0.0197, 0.7925], ["O", 0.6322, 0.5413, 0.9659], ["O", 0.155, 0.5478, 0.7926], ["O", 0.7866, 0.8348, 0.876], ["O", 0.5927, 0.942, 0.5825], ["Al", 0.7023, 0.9097, 0.753], ["O", 0.3499, 0.8279, 0.6112], ["O", 0.7174, 0.1127, 0.6393], ["Sc", 0.8099, 0.9786, 0.8317], ["Al", 0.6113, 0.0324, 0.67], ["Sc", 0.2766, 0.0532, 0.9044], ["Al", 0.8575, 0.4903, 0.7696], ["Sc", 0.8056, 0.5282, 0.5192], ["O", 0.9687, 0.7868, 0.9564], ["O", 0.428, 0.6483, 0.8554], ["Sc", 0.6948, 0.7277, 0.8235], ["O", 0.4741, 0.146, 0.7884], ["O", 0.8518, 0.5496, 0.9517], ["O", 0.4961, 0.7467, 0.5555], ["O", 0.7227, 0.4379, 0.563], ["O", 0.3679, 0.6953, 0.7615], ["Sc", 0.3059, 0.3655, 0.5715], ["O", 0.5424, 0.2546, 0.941], ["Sc", 0.9675, 0.4401, 0.6766], ["O", 0.5345, 0.5106, 0.4887], ["O", 0.5251, 0.5568, 0.7086], ["O", 0.4253, 0.4668, 0.9085], ["O", 0.5296, 0.9721, 0.5], ["Al", 0.4402, 0.6126, 0.8023], ["Sc", 0.97, 0.8875, 0.5417], ["Sc", 0.1466, 0.9539, 0.8243], ["O", 0.9058, 0.8476, 0.465], ["O", 0.7531, 0.3416, 0.897], ["O", 0.9373, 0.8303, 0.6105], ["O", 0.5194, 0.9067, 0.6612], ["O", 0.8693, 0.2107, 0.5819], ["O", 0.3081, 0.0128, 0.543], ["O", 0.6163, 0.1644, 0.4638], ["Al", 0.6451, 0.2257, 0.8944], ["O", 0.0239, 0.2978, 0.8188], ["O", 0.919, 0.4842, 0.8799], ["Al", 0.0284, 0.9461, 0.6297], ["O", 0.2986, 0.2323, 0.9092], ["Al", 0.4295, 0.3118, 0.907], ["O", 0.5962, 0.5993, 0.7948], ["Al", 0.6039, 0.4933, 0.7525], ["Sc", 0.4212, 0.5992, 0.5273], ["Sc", 0.8725, 0.6963, 0.9104], ["O", 0.7267, 0.9999, 0.7087], ["Al", 0.8844, 0.4011, 0.9275], ["O", 0.5971, 0.8041, 0.7429], ["Al", 0.5146, 0.8187, 0.6103], ["Sc", 0.844, 0.1439, 0.6892], ["O", 0.2803, 0.6838, 0.92], ["O", 0.3329, 0.7446, 0.4918], ["Sc", 0.579, 0.3565, 0.5316], ["O", 0.8723, 0.586, 0.6496], ["O", 0.9114, 0.6365, 0.5566], ["O", 0.2562, 0.529, 0.544], ["O", 0.7372, 0.3636, 0.4861]]}, "definitions": "The barrier for holes is the channel's valence edge less the insulator's, and that for electrons is the insulator's conduction edge less the channel's. By our own rule, the glass's valence edge passes over one filled level for every 20 anions, which in oxides usually puts it 0.2 to 0.7 eV under the highest, and with nitrogen can put it further. Its conduction edge passes over up to as many empty levels that are spread over fewer than ten atoms.", "run_times": ["r²SCAN and HSE06 on the channel's crystal in our DFT code (8 atoms): 227 s on 16 vCPUs (AMD EPYC).", "melt, quench and vibrations of the glass with PET-MAD, 6 runs (110 atoms): 3,512 to 3,776 s each on 4 vCPUs (AMD EPYC).", "r²SCAN relaxation of the glass in our DFT code, 6 runs (110 atoms): 151 to 468 s each on 16 vCPUs (AMD EPYC).", "levels of the glass in our DFT code, once with HSE06 and twice with dielectric-dependent PBE0, 6 runs (110 atoms): 297 to 659 s each on 16 vCPUs (AMD EPYC, Intel Xeon).", "melt and quench of the insulator on the channel with PET-MAD, 10 runs (239 atoms): 476 to 1,317 s each on 16 vCPUs (AMD EPYC, Intel Xeon).", "r²SCAN relaxation of the stack in our DFT code, 10 runs (239 atoms): 188 to 323 s each on 16 vCPUs (AMD EPYC, Intel Xeon)."]}